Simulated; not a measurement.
{"formula": "CuInS2", "space_group": "Pna2_1", "property": "surface energy and band edges", "of": {"face": "(1 1 0)", "terminations": ["half a plane of CuS, with CuS at 0.42 Å beneath it as cut", "half a plane of CuS, with S at 0.73 Å beneath it as cut"]}, "method": {"name": "r²SCAN on a slab", "program": "dft"}, "notes": ["The cut leaves half of one plane on each side, and a face that ends in a whole plane can have very different values.", "The cut breaks 7.5 Cu–S (2.31 to 2.32 Å) and 3.0 In–S (2.48 to 2.49 Å) bonds per nm², for the two new faces together.", "The slab's two sides differ, so its energy and stress are their means, and any pair of numbers is in the order of the terminations.", "The slab is bare and stoichiometric. A learned potential (PET-OMat) chose its cut.", "The remaining notes are on the crystal's structure and ground state.", "r²SCAN puts Cu's and Ag's filled d levels too high, so such a compound's gap is typically 0.6 to 1.1 eV too narrow, and can close."], "caution": "Some of these results are doubtful; see the notes after them.", "structure": {"cell": {"a": 6.769, "b": 7.797, "c": 6.432}, "sites": [["Cu", "4a", 0.0839, 0.1255, 0], ["In", "4a", 0.0869, 0.624, 0.002], ["S", "4a", 0.0714, 0.1117, 0.6425], ["S", "4a", 0.0925, 0.6389, 0.6143]], "relaxed_in": "r²SCAN", "starting_structure": "a calculated one from the Open Quantum Materials Database", "slab": {"atoms": 96, "thickness_A": 15.3, "surface_cell": {"a": 6.43, "b": 20.65, "gamma": 90.0}}}, "values": {"mean_surface_energy_J_per_m2": null, "ionisation_energy_eV": null, "electron_affinity_eV": null}, "ground_state": {"method": "r²SCAN", "program": "dft", "energy_above_hull_meV_per_atom": 0, "magnetic_order": "none"}, "notes_on_the_results": {"notes": ["As cut, the slab has an electric field inside, from a polar cut or from charge that passes between its sides, and it wasn't relaxed. Another termination of this face needn't have one. Such a field tilts a slab's levels, and makes its energy depend on its thickness. So its figures are unreliable, and none is given as a value."], "on_the_method": {"known_error": "None applies, since it gives no value."}}, "run_times": {"this_property": ["The learned potential PET-OMat, first guess at the structure, which DFT may not use (16 atoms): 9 s on 4 vCPUs (AMD EPYC).", "The learned potential PET-OMat, screening and relaxations of candidate slabs, 3 runs (at most 128 atoms): from 69 s (1 face) to 8.8 min (13 faces) on 16 vCPUs (AMD EPYC), summing to 12 min.", "r²SCAN relaxation in a fixed cell, 8 runs (cell with vacuum): from 26 s (32 atoms, 12 k-points, 4 steps) to 53 s (48 atoms, 12 k-points, 5 steps) on 16 vCPUs (AMD EPYC), summing to 5.2 min.", "r²SCAN single point, 15 runs: from 24 s (32 atoms, 70 k-points) to 6.9 min (96 atoms, 27 k-points, cell with vacuum) on 16 vCPUs (AMD EPYC), summing to 20 min.", "r²SCAN single point, 7 runs: from 16 s (16 atoms, 5×5×5 k-mesh) to 39 s (32 atoms, 6 k-points, cell with vacuum) on 4 vCPUs (AMD EPYC), summing to 2.6 min.", "r²SCAN single point with band energies, 4 runs (48 atoms, cell with vacuum): from 64 s (25 k-points, bands at 20 k-points) to 70 s (25 k-points, bands at 16 k-points) on 16 vCPUs (AMD EPYC), summing to 4.5 min.", "r²SCAN single point with band energies (16 atoms, 54 k-points, bands at 1 k-point): 12 s on 4 vCPUs (AMD EPYC).", "HSE06 single point, 5 runs: from 27 s (16 atoms, 54 k-points) to 95 s (32 atoms, 9 k-points, cell with vacuum) on 16 vCPUs (AMD EPYC), summing to 6.1 min.", "Together these used 13 vCPU-hours.", "These runs were for 6 cuts of its faces together."]}}